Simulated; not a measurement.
{"formula": "Tl3Ac2UTe6", "space_group": "C2/m", "property": "band gap", "method": {"name": "HSE06, without phonons or spin–orbit coupling", "program": "dft", "known_error": "We have no test on such magnets, and in our tests on four magnetic dioxides of actinides HSE06 missed the measured gap by 0.3 eV on average."}, "notes": ["Whether the gap is direct is judged in the zone of the magnetic cell, which is twice as large as the crystal's primitive cell and folds its bands.", "Spin–orbit coupling, which is left out, splits a partly filled f shell, and may change this gap markedly.", "The remaining notes are on the crystal's structure and ground state.", "A partly filled 5f shell has several states in r²SCAN, and a calculation can end in one that is up to 0.1 eV per atom above the lowest, with another gap and another ranking of the magnetic orders.", "The ground state's moments on uranium are the spins alone, without the orbital moments that spin–orbit coupling brings. The real moments on uranium, and their order, may be quite different, or they may vanish.", "r²SCAN+rVV10 can choose the wrong magnetic order, or give one to a crystal that really has none."], "caution": "The crystal's structure or ground state is in some doubt; see the notes after the results.", "values": {"band_gap_eV": 1.6, "gap_type": "indirect", "least_direct_gap_eV": 1.77, "band_gap_with_spin_orbit_eV": null}, "structure": {"cell": {"a": 8.139, "b": 14.088, "c": 8.492, "beta": 108.62}, "sites": [["Tl", "2a", 0, 0, 0], ["Tl", "4g", 0, 0.3307, 0], ["Ac", "4h", 0, 0.1662, 0.5], ["U", "2d", 0, 0.5, 0.5], ["Te", "4i", 0.2562, 0, 0.7313], ["Te", "8j", 0.2364, 0.3394, 0.7278]], "relaxed_in": "r²SCAN+rVV10", "starting_structure": "a calculated one from the Alexandria database"}, "ground_state": {"method": "r²SCAN+rVV10", "program": "dft", "energy_above_hull_meV_per_atom": 21, "band_gap_eV": 0.89, "band_gap_with_spin_orbit_eV": 0.74, "magnetic_order": "antiferromagnetic", "kind_of_order_is_decided_in_this_method": false}, "notes_on_the_results": {"notes": ["HSE06 with spin–orbit coupling isn't set up here for magnets. The change that the coupling makes in r²SCAN+rVV10 would leave a gap of 1.45 eV, but what it does to this partly filled shell there needn't hold in HSE06.", "The remaining notes are on the crystal's structure and ground state.", "The magnetic order is undecided, since the orders that were compared may have ended in different structures or states.", "The ground state's band edges weren't searched for again with spin–orbit coupling, so its gap with that may be too wide."]}, "run_times": {"this_property": ["HSE06 single point with band energies, with its SCF unconverged (24 atoms, 4 k-points, bands at 3 k-points, spin-polarised): 3.8 min on 32 vCPUs (Intel Xeon).", "HSE06 single point with band energies, 2 runs (24 atoms, 4 k-points, bands at 3 k-points, spin-polarised): 14 to 15 min each on 32 vCPUs (AMD EPYC).", "PBEsol+U single point, with its SCF unconverged, 2 runs (24 atoms, 4 k-points, spin-polarised): 3.1 to 5.3 min each on 4 vCPUs (AMD EPYC).", "PBEsol+U single point (24 atoms, 4 k-points, spin-polarised): 6.2 min on 16 vCPUs (Intel Xeon).", "PBEsol+U search for the lowest filling of the orbitals, with its SCF unconverged (24 atoms, 4 k-points, spin-polarised, light settings): 2.8 min on 4 vCPUs (AMD EPYC).", "Together these used 20 vCPU-hours."]}}